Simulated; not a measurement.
{"formula": "BeAl2SiN4", "space_group": "I-42m", "property": "band gap under pressure", "method": {"name": "r²SCAN, from cells of slightly less and more volume with the shape and atoms relaxed, at 0 K", "program": "dft", "known_error": "In our tests of r²SCAN on nine mostly stiff crystals without moments, the gap's dE/d ln V was on average 1.0 eV from the measured one and its dE/dP 7 meV per GPa, though a soft crystal's error per GPa can be many times that."}, "notes": ["The remaining notes are on the crystal's structure and ground state.", "The gap in r²SCAN is typically 20 to 30% too narrow, by our tests."], "caution": "Some of these results are doubtful; see the notes after them.", "values": {"gap_slope_with_pressure_meV_per_GPa": 0.7, "gap_slope_with_log_volume_eV": -0.15, "least_direct_gap_slope_with_log_volume_eV": -0.15, "hydrostatic_bulk_modulus_GPa": 219}, "structure": {"cell": {"a": 4.22, "c": 8.446}, "sites": [["Be", "2a", 0, 0, 0], ["Al", "4d", 0, 0.5, 0.25], ["Si", "2b", 0, 0, 0.5], ["N", "8i", 0.2435, 0.2435, 0.3831]], "relaxed_in": "r²SCAN", "starting_structure": "a calculated one from the Alexandria database"}, "ground_state": {"method": "r²SCAN", "program": "dft", "energy_above_hull_meV_per_atom": 50, "band_gap_eV": 4.04, "magnetic_order": "none"}, "notes_on_the_results": {"notes": ["With 2% less and more volume (steps of 0.02 in ln V), and the shape and atoms relaxed, the pressure changes by +4.54 and −4.21 GPa, which is a bulk modulus of 219 GPa. Each 1% of volume changes a by 0.36% and c by 0.29%.", "The r²SCAN gap changes by +2 meV when squeezed and by −4 meV when stretched, so dE/d ln V is −0.15 eV and dE/dP is 0.7 meV per GPa.", "The gap stays direct, so the least direct gap has nearly the same slope.", "A slope of under 1 eV in the volume is within the method's error, so even its sign is unsure."]}, "run_times": {"this_property": ["r²SCAN relaxation in a fixed cell, 5 runs (8 atoms, 600 k-points): from 7 s (1 step) to 13 s (3 steps) on 4 vCPUs (AMD EPYC), summing to 51 s.", "r²SCAN single point with band energies, 3 runs (8 atoms, 128 k-points, bands at 49 k-points): 6 s each on 4 vCPUs (AMD EPYC), summing to 18 s.", "Together these used 4.6 vCPU-minutes."]}}